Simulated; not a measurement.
{"formula": "MgF2", "space_group": "Pa-3", "property": "surface energy and band edges", "of": {"face": "(1 1 0)", "termination": "F, with Mg2F2 at 0.63 Å beneath it as cut"}, "method": {"name": "r²SCAN on a slab, with HSE06 for the band edges that are marked so", "program": "dft", "known_error": "In our tests on ten faces, ionisation energies were on average 0.4 eV off in HSE06 and 0.8 in r²SCAN, and up to 1.1 and 1.7 too low (MgO), and seven faces' affinities 0.3 and 0.4 eV off on average, and up to 0.9 and 1.2; the surface energy is untested."}, "notes": ["The band edges are the crystal's own, and leave out the face's states in the gap.", "The cut breaks 17.4 Mg–F (2.02 Å) bonds per nm², for the two new faces together.", "The slab is bare and stoichiometric. A learned potential (PET-OMat) chose its cut and starting positions, from which r²SCAN relaxed it, with its middle held. A reconstruction may have been missed.", "The remaining notes are on the crystal's structure and ground state.", "A real form can lie above another if it is made at high pressure or temperature. DFT can also misrank two forms, as r²SCAN puts rutile above anatase, and hcp Co above bcc.", "The gap of a halide in r²SCAN is typically 25 to 35% too narrow, by our tests."], "caution": "Some of these results are doubtful; see the notes after them.", "structure": {"cell": {"a": 4.936}, "sites": [["Mg", "4a", 0, 0, 0], ["F", "8c", 0.341, 0.341, 0.341]], "relaxed_in": "r²SCAN", "starting_structure": "a calculated one from the Materials Project", "slab": {"atoms": 60, "thickness_A": 17.5, "surface_cell": {"a": 4.94, "b": 6.98, "gamma": 90.0}}}, "values": {"surface_energy_J_per_m2": 0.91, "ionisation_energy_eV": 9.13, "electron_affinity_eV": 1.1, "ionisation_energy_hse06_eV": 10.24, "electron_affinity_hse06_eV": 0.85, "gap_at_face_eV": 6.97, "filled_surface_states_above_valence_top_eV": 0.83, "empty_surface_states_below_conduction_bottom_eV": 0.23, "tensile_surface_stress_averaged_over_directions_N_per_m": 0.8, "outer_atoms_move_out_from_slab_middle_A": {"F": 0.05}}, "ground_state": {"method": "r²SCAN", "program": "dft", "energy_above_hull_meV_per_atom": 57, "magnetic_order": "none"}, "notes_on_the_results": {"notes": ["Relaxing forms new Mg–F bonds of 2.16 Å in place of severed ones.", "The lowest of the face's empty states lies only 1.33 eV under the vacuum level, and so may reach well outside the face.", "The gap is wider than any in our tests, so the band edges may be off by more than in those.", "The remaining notes are on the crystal's structure and ground state.", "The crystal lies 57 meV per atom above another structure of this formula, one from the Materials Project in space group P4_2/mnm."]}, "run_times": {"this_property": ["The learned potential PET-OMat, first guess at the structure, which DFT may not use (12 atoms): 10 s on 4 vCPUs (AMD EPYC).", "The learned potential PET-OMat, screening and relaxations of candidate slabs, 3 runs (at most 128 atoms): from 48 s (1 face) to 4.3 min (9 faces) on 16 vCPUs, summing to 6.0 min.", "r²SCAN relaxation in a fixed cell (48 atoms, 9 k-points, cell with vacuum, 4 steps): 13 s on 4 vCPUs (AMD EPYC 9R45).", "r²SCAN single point, 2 runs: 4 s (12 atoms, 81 k-points) and 14 s (48 atoms, 9 k-points, cell with vacuum) on 4 vCPUs (AMD EPYC).", "r²SCAN relaxation in a fixed cell (72 atoms, 9 k-points, cell with vacuum, 5 steps): 39 s on 4 vCPUs (Intel Xeon 6975P-C).", "r²SCAN relaxation in a fixed cell, 4 runs (cell with vacuum): from 16 s (36 atoms, 16 k-points, 4 steps) to 37 s (60 atoms, 12 k-points, 5 steps) on 16 vCPUs (Intel Xeon), summing to 1.8 min.", "r²SCAN single point, 8 runs: from 3 s (12 atoms, 5×5×5 k-mesh) to 54 s (36 atoms, 25 k-points, cell with vacuum) on 4 vCPUs (Intel Xeon), summing to 3.4 min.", "r²SCAN single point, 2 runs (60 atoms, cell with vacuum): 33 s (25 k-points) and 33 s (15 k-points) on 16 vCPUs (Intel Xeon).", "r²SCAN single point with band energies, 3 runs (cell with vacuum): from 33 s (72 atoms, 9 k-points, bands at 8 k-points) to 2.4 min (60 atoms, 25 k-points, bands at 28 k-points) on 16 vCPUs (Intel Xeon), summing to 4.3 min.", "r²SCAN single point with band energies (12 atoms, 54 k-points, bands at 1 k-point): 3 s on 4 vCPUs (Intel Xeon 6975P-C).", "HSE06 single point, 4 runs: from 14 s (12 atoms, 54 k-points) to 74 s (36 atoms, 6 k-points, cell with vacuum) on 16 vCPUs, summing to 2.2 min.", "Together these used 4.4 vCPU-hours.", "These runs were for 3 cuts of its faces together."]}}